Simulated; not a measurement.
{"formula": "CaAl4O7", "space_group": "Pmn2_1", "property": "large polarons", "method": {"name": "r²SCAN, by Fröhlich's model and Feynman's solution of it, from the band masses, the Born charges and the vibrations at Γ", "program": "dft", "known_error": "In our tests on six simple semiconductors and halides, the electrons' coupling lay within 20% of the value that follows from measurements in five (listed by Devreese, arXiv:cond-mat/0004497) and was half of it in CuCl (whose measured phonon we took from memory), and holes, edges of d or f bands and compounds of Pb, Bi or Po weren't tested."}, "notes": ["Masses are in electron masses, at the polar phonons' energy from each band edge, and α is the Fröhlich coupling. The model leaves out short-range forces, which can trap a carrier whatever its α.", "Here k is in the reciprocal vectors of the cell that is given.", "The remaining notes are on the crystal's structure and ground state.", "The gap in r²SCAN is typically 20 to 30% too narrow, by our tests."], "caution": "Some of these results are doubtful; see the notes after them.", "values": {"electron_frohlich_coupling": 3.17, "electron_polaron_binding_meV": 171, "electron_polaron_mass_m_e": 0.9, "hole_frohlich_coupling": 9.99, "hole_polaron_binding_meV": null, "hole_polaron_mass_m_e": null, "mean_longitudinal_polar_phonon_meV": 52}, "structure": {"cell": {"a": 12.684, "b": 5.12, "c": 4.906}, "sites": [["Ca", "2a", 0, 0.1583, 0], ["Al", "4b", 0.1191, 0.6723, 0.3609], ["Al", "4b", 0.2487, 0.1747, 0.3476], ["O", "2a", 0, 0.7952, 0.2428], ["O", "4b", 0.1323, 0.3427, 0.2716], ["O", "4b", 0.1339, 0.7286, 0.706], ["O", "4b", 0.2233, 0.8588, 0.2026]], "relaxed_in": "r²SCAN", "starting_structure": "a calculated one from the Alexandria database"}, "ground_state": {"method": "r²SCAN", "program": "dft", "energy_above_hull_meV_per_atom": 113, "magnetic_order": "none"}, "notes_on_the_results": {"notes": ["ε∞ is 2.62 and ε₀ is 8.71, and 1/ε∞ − 1/ε₀, as a mean over directions, is 0.265. The longitudinal polar modes that screen most lie between 21 and 120 meV. One mean stands for them only roughly.", "Electrons, at Γ: the conductivity mass is 0.46, and α uses ⟨√m⟩² = 0.46. Summed over the polar modes, α is 3.17, and with a mean phonon of 52 meV the length √(ħ/2mω) is 12.7 Å. The polaron is bound by 171 meV, and its mass is 0.90.", "Holes, at the zone-boundary point k = (0.5, 0.5, 0.5): the conductivity mass is 4.1, and α uses ⟨√m⟩² = 4.5, over 2 bands. Summed over the polar modes, α is 9.99, and with a mean phonon of 51 meV the length √(ħ/2mω) is 4.1 Å. The polaron is bound by 692 meV, and its mass is 590. The bands' mixing, which is left out, would make the polaron heavier. By direction and band, the masses run from about 2.4 to 8.4 or more, so one mass stands for them only roughly. The polaron's binding and mass count as no value, since so strongly coupled a carrier may well trap itself and hop, which a large polaron's model doesn't describe.", "In this method a strain lowers the structure's energy, so it is mechanically unstable, and these values are for it undistorted.", "The remaining notes are on the crystal's structure and ground state.", "Another structure of this formula, a measured one (COD 3500014) in space group C2/c, lies 110 meV per atom below the crystal."]}, "run_times": {"this_property": ["r²SCAN DFPT Γ-point phonons, permittivity and Born charges with their ground state (24 atoms, 32 k-points, further k-points of its own for the field's response): 72 s on 16 vCPUs (Intel Xeon).", "r²SCAN single point with band energies, 2 runs (24 atoms, 32 k-points, bands at 56 k-points): 11 s each on 16 vCPUs.", "Together these used 25 vCPU-minutes."]}}